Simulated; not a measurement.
{"formula": "La6Co2Pd", "space_group": "P-31m", "property": "orbital make-up of the electronic states", "method": {"name": "r²SCAN+rVV10, with Löwdin's projections of the states", "program": "our DFT code", "known_error": "In our tests on 61 crystals, our DFT code and VASP agreed within 0.05 eV on a centre and 1 point on a share nine times in ten, but another choice of orbitals often changes a share by 10 to 60% of itself, and typically moves a centre by 0.1 eV, or by 0.3 for an early metal's d and 0.7 for a metal's p."}, "notes": ["Our DFT code projects the states on free atoms' orbitals, made orthogonal by Löwdin's method, and our own script averages over energy, so counts and shares are approximate.", "A shell's centre is the mean energy of the middle 80% of its filled states, over all its element's atoms, and its marks are the means around their 10% and 90% points. Its count includes its share of the bonds, so a formally empty shell has one too.", "Energies are from the Fermi level, and states are counted down to −12 eV, or −17 for La 5d. A shell may have gaps between its marks, so its centre is a mean and needn't be a level. Weight in a distant band can pull a mark far out, and the centre too.", "Densities of states are of both spins, and are converged to about 5%, except beside narrow peaks and in dips. Those at the Fermi level are averaged over about 0.1 eV, so beside a steep edge they take in its tail.", "The rest of the states lies in shells that aren't named, such as most elements' outer s, or in no orbital, as between the atoms. Most metals' empty p shells aren't projected on, so their neighbours' counts and shares take in part of that weight.", "The d shell of La is wide enough to take in part of the neighbours' states, so its weight in the filled states and at the Fermi level can be too high.", "The f shell of La is empty in the free atom, so its count is mixed in from other states, and its weight in the filled states and at the Fermi level depends much on the projection.", "The remaining notes are on the crystal's structure and ground state.", "r²SCAN puts the magnetic metals Cr, Fe and Co too low in energy beside many of their compounds, so one that has been made can seem unstable, most of all where that element is among its competing phases."], "structure": {"cell": {"a": 7.038, "c": 6.685}, "sites": [["La", "6k", 0.3535, 0, 0.2289], ["Co", "2c", "1/3", "2/3", 0], ["Pd", "1a", 0, 0, 0]], "relaxed_in": "r²SCAN+rVV10", "starting_structure": "a calculated one from the Alexandria database"}, "values": {"filled_shells": {"La 5d": {"electrons_per_atom": 2.2, "centre_eV": -1.57, "lower_mark_eV": -3.0, "upper_mark_eV": -0.2}, "La 4f": {"electrons_per_atom": 0.2, "centre_eV": -1.55, "lower_mark_eV": -3.2, "upper_mark_eV": -0.2}, "Co 3d": {"electrons_per_atom": 8.0, "centre_eV": -1.79, "lower_mark_eV": -2.2, "upper_mark_eV": -1.4}, "Pd 4d": {"electrons_per_atom": 9.1, "centre_eV": -3.96, "lower_mark_eV": -4.1, "upper_mark_eV": -3.6}}, "states_at_the_fermi_level_per_eV_per_atom": 1.03, "mean_states_per_eV_per_atom_in_ranges_from_the_fermi_level": {"−1.5 to 0 eV": 0.71, "−0.3 to 0 eV": 0.98, "0 to 0.3 eV": 1.04, "0 to 1.5 eV": 1.62}, "shares_at_the_fermi_level_percent": {"La 5d": 72, "La 4f": 6, "Co 3d": 5, "Pd 4d": 1, "the rest": 16}, "states_at_the_fermi_level_per_eV_per_atom_of_its_element": {"La 5d": 1.12, "La 4f": 0.092, "Co 3d": 0.25, "Pd 4d": 0.055}}, "ground_state": {"method": "r²SCAN+rVV10", "program": "our DFT code", "energy_above_hull_meV_per_atom": 132, "magnetic_order": "none"}, "notes_on_the_results": {"notes": ["Within 1.5 eV of the Fermi level the density of states, per eV and atom and averaged over about 0.1 eV, is highest (2.60) at the lower end of that range. Within 1.5 eV of the Fermi level it is lowest (0.37) at −0.65 eV."]}, "run_times": {"this_property": ["Our DFT code, r²SCAN+rVV10 single point with density of states (9 atoms, 6×6×6 k-mesh, 1,210-point k-mesh for the density of states): 27 s on 16 vCPUs (AMD EPYC)."]}}